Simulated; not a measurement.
{"formula": "Hg(OH)F", "space_group": "P2_12_12_1", "property": "surface energy and band edges", "of": {"face": "(1 0 0)", "termination": "half a plane of Hg, with H at 0.56 Å beneath it as cut"}, "method": {"name": "r²SCAN on a slab, with HSE06 for the band edges that are marked so", "program": "dft", "known_error": "In our tests on ten faces, ionisation energies were on average 0.4 eV off in HSE06 and 0.8 in r²SCAN, and up to 1.1 and 1.7 too low (MgO), and seven faces' affinities 0.3 and 0.4 eV off on average, and up to 0.9 and 1.2; the surface energy is untested."}, "notes": ["The cut leaves half of one plane on each side, and a face that ends in a whole plane can have very different values.", "The cut breaks 4.8 Hg–F (2.51 Å) and 4.8 Hg–O (2.11 Å) bonds per nm², besides 4.8 Hg–O (2.76 Å) and 4.8 H–F (1.49 Å) contacts, for the two new faces together.", "The slab is bare and stoichiometric. A learned potential (PET-OMat) chose its cut and starting positions, from which r²SCAN relaxed it, with its middle held. A reconstruction may have been missed.", "The values leave out spin–orbit coupling.", "The remaining notes are on the crystal's structure and ground state.", "The gap in r²SCAN is typically 20 to 30% too narrow, by our tests."], "caution": "Some of these results are doubtful; see the notes after them.", "values": {"surface_energy_J_per_m2": 0.48, "ionisation_energy_eV": 6.7, "electron_affinity_eV": 4.98, "ionisation_energy_hse06_eV": 7.43, "electron_affinity_hse06_eV": 4.59, "gap_at_face_eV": 1.72, "tensile_surface_stress_averaged_over_directions_N_per_m": 0.1, "outer_atoms_move_out_from_slab_middle_A": {"Hg": -0.92}}, "structure": {"cell": {"a": 4.945, "b": 5.969, "c": 6.921}, "sites": [["Hg", "4a", 0.2463, 0.0039, 0.1386], ["O", "4a", 0.0361, 0.9023, 0.3891], ["H", "4a", 0.1397, 0.4893, 0.1081], ["F", "4a", 0.0957, 0.392, 0.6109]], "relaxed_in": "r²SCAN", "starting_structure": "a measured one from the Crystallography Open Database", "slab": {"atoms": 80, "thickness_A": 24.7, "surface_cell": {"a": 5.97, "b": 6.92, "gamma": 90.0}}}, "ground_state": {"method": "r²SCAN", "program": "dft", "energy_above_hull_meV_per_atom": 0, "magnetic_order": "none"}, "notes_on_the_results": {"notes": ["Relaxing moves H atoms by up to 1.8 Å, so the values are of a face that has rearranged, and may no longer end as it was cut.", "Another cut of this face gives 0.49 J/m²."]}, "run_times": {"this_property": ["The learned potential PET-OMat, first guess at the structure, which DFT may not use (16 atoms): 11 s on 4 vCPUs (AMD EPYC).", "The learned potential PET-OMat, screening and relaxations of candidate slabs, 3 runs (at most 128 atoms): from 2.1 min (1 face) to 11 min (13 faces) on 16 vCPUs, summing to 15 min.", "r²SCAN relaxation in a fixed cell, 10 runs (cell with vacuum): from 26 s (32 atoms, 12 k-points, 9 steps) to 64 s (80 atoms, 9 k-points, 9 steps) on 16 vCPUs, summing to 7.6 min.", "r²SCAN single point, 9 runs: from 8 s (16 atoms, 75 k-points) to 50 s (48 atoms, 6 k-points, cell with vacuum) on 4 vCPUs (Intel Xeon), summing to 3.4 min.", "r²SCAN single point, 9 runs (cell with vacuum): from 11 s (32 atoms, 20 k-points) to 47 s (80 atoms, 12 k-points) on 16 vCPUs, summing to 4.1 min.", "r²SCAN single point with band energies, 5 runs (cell with vacuum): from 36 s (48 atoms, 20 k-points, bands at 28 k-points) to 2.0 min (80 atoms, 12 k-points, bands at 22 k-points) on 16 vCPUs (Intel Xeon), summing to 6.5 min.", "r²SCAN single point with band energies, 2 runs (16 atoms, 54 k-points, bands at 1 k-point): 12 s each on 4 vCPUs (Intel Xeon).", "HSE06 single point with band energies (16 atoms, 54 k-points, bands at 3 k-points): 21 s on 16 vCPUs (Intel Xeon).", "HSE06 single point, 5 runs (cell with vacuum): from 33 s (32 atoms, 9 k-points) to 1.9 min (48 atoms, 6 k-points) on 16 vCPUs (Intel Xeon), summing to 5.7 min.", "Together these used 11 vCPU-hours.", "These runs were for 5 cuts of its faces together."]}}